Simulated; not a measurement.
{"title": "Infrared bands before and after a step. First ligand exchange, on β-Si₃N₄(0001) with 6.0 NH₂ and 6.0 NH per nm²: B₂H₆ binds at N–H and loses H as H₂", "sort": "first ligand exchange", "process": "Steps of this sort occur in a precursor's half-cycle of atomic layer deposition. These molecules and this surface are one of many combinations that were calculated for comparison, and need not be a working process.", "equation": "N–H* + B₂H₆ → N–B₂H₅* + H₂", "notation": "A star marks what is bound to the surface.", "surface": "β-Si₃N₄(0001) with 6.0 NH₂ and 6.0 NH per nm²", "molecules": ["B₂H₆, diborane", "H₂, hydrogen"], "series": [{"series": "on several surfaces: B₂H₆ binds at X–H and loses H as H₂", "what_changes": "the surface", "here": "β-Si₃N₄(0001) with 6.0 NH₂ and 6.0 NH per nm²"}, {"series": "on β-Si₃N₄(0001) with 6.0 NH₂ and 6.0 NH per nm²: a precursor of B binds at N–H and loses H as H₂", "what_changes": "the rest of the precursor", "here": "B₂H₆"}], "method": {"structures": "The slab was cut from the bulk crystal, with five atomic planes. Its lowest layers are held at the bulk's places, and their cut bonds are capped with H. Its top was annealed with the learned potential PET-MAD-S 1.6, and r²SCAN+rVV10 then chose among several forms. The cell has r²SCAN+rVV10's own lattice constants. The crystal's own narrow channels run straight through the slab, to its held back. A learned potential (or in a few steps a rule) proposed the step's product, and r²SCAN+rVV10 in our DFT code relaxed it and the surface before the step. Lower forms may exist. The periodic cell is 13.16 by 13.16 Å at 120°, with about 10 Å of vacuum along z. For this record each method relaxed all but the 60 held atoms again, in that same cell, by our quasi-Newton optimiser on VASP's forces, to 0.015 eV/Å unless a doubt says otherwise.", "dft": "Plane-wave PAW DFT in VASP 6.6.1, with a cutoff of 520 eV, the Γ point alone, Gaussian smearing of 0.01 eV, a dipole correction, and no spin unless a note says so. A value is r²SCAN+rVV10's unless it names another method.", "vibrations": "Each method's force constants are from central differences of its forces, at ±0.03 Å, or ±0.015 Å for an H on C, N, O, F or another H. Only the atoms whose positions are listed move: the added and the reacting groups, some other groups whose bond to H the step stretches, shortens or turns, and some of the atoms that hold them. The others are held in place, and atoms that a translation of the slab relates share their constants.", "bands": "A band gathers nearby modes with one assignment, and gives their summed intensity and their mean wavenumber, weighted by the intensities of r²SCAN+rVV10's modes. Another method's modes, and those with every moving H replaced by D, are matched by overlap, and left out where that is poor. Modes under 300 cm⁻¹ aren't given, nor the slab's own, nor most that are dark because like groups move out of phase. A band's coupling is the kinetic energy that the held neighbours would have as free masses, as a share of its own. It's stated from 4%, where the band is less sure, and the band is left out from 8%, or from 30% for a ligand's own motion. Some that are given still lie among the slab's own phonons, and would mix with them.", "assignments": "Our code makes the assignments, by each bond's share of the potential energy and the bends' kinetic energies. Shares are rough for bends, and for bonds in a ring or a bridge, so a name with a share under half is unsure too. “On” lists a group's bonded neighbours, and a dash says nothing of a bond's order. Symmetric and antisymmetric compare a bridge's bonds to like atoms, and otherwise the like bonds of the atom that is named first. A skeletal bend changes the directions of the named atom's bonds to heavy atoms. Its share is scaled down above 1100 cm⁻¹, where such motion is mostly recoil. A group is called hydrogen-bonded if its H points towards a C, N, O or F within 2.2 Å, and weakly so within 2.6 Å. Those limits are 2.3 and 2.9 Å for a heavier chalcogen or halogen, and 1.8 and 2.05 Å for a hydride. A force constant is the Cartesian one between the bond's two atoms, along the bond, and not a valence one.", "intensities": "An intensity is the usual double-harmonic one, per mole of cells, for only the named directions of the field. The normal one is from the slope of the whole cell's dipole, so it includes the slab's screening, and is that for a field in the vacuum. That slope is found from the forces in fields of ±0.1 V/Å in PBEsol, and otherwise from the displacements. The in-plane one sums both directions, from PBEsol's Born charges by perturbation theory, with no dipole correction. These are rough on so few k-points, and what their sum misses zero by is taken off the slab's own heavy atoms. ", "anharmonicity": "“With anharmonicity” is an estimate for stretches of H, which takes each bond as a Morse oscillator whose exponent is from DFT's forces at ±0.06 Å, with one exponent for all of a carbon's H. It's rough for hydrogen-bonded groups."}, "known_errors": ["Against 27 measured bands of groups on oxides and nitrides, mostly as powders or films, r²SCAN+rVV10's wavenumbers (with anharmonicity for stretches of H, and otherwise harmonic) are a median 1.5% off, or 27 cm⁻¹, with 11 too high. 25 are within 6%, and the worst is 9% off. Of 24 differences of 20 cm⁻¹ or more between like bands, 19 have the right sign, and their median error is 60%. 2 more measured bands couldn't be matched with a calculated one. 1 hadn't finished, and couldn't turn the verdict. That missed our marks, which were a median of 2.5%, nine in ten within 6%, four signs in five, and differences to 50%.", "Intensities weren't checked on surfaces. In 21 measured bands of 8 small gases, r²SCAN+rVV10's are a median 18% off, and lie between 0.7 and 1.6 times the measured ones, which are themselves unsure by 10 to 20%.", "On 10 structures, letting one more shell of atoms move moved the bands above 1200 cm⁻¹ by a median of under 0.1% (at most 0.9%), and moved or split the lower ones by a median 0.7% (at most 7.4%). The former's intensities of over 10 km/mol changed by a median of under 1% (at most 87%).", "On 10 structures, a cutoff of 800 eV with finer grids (or on a metal a finer k-mesh and semicore shells) moved the bands above 1200 cm⁻¹ by a median 0.4% (at most 0.9%), and moved or split the lower ones by a median 0.2% (at most 2.1%). The former's intensities of over 10 km/mol changed by a median 3% (at most 25%).", "Wavenumbers are unscaled, and are for this one structure at rest, with its periodic images moving in phase. Overtones, Fermi resonances, line widths, temperature, other conformers and sites, and coupling to groups that are held are all left out."], "before_the_step": {"moving_atoms": "SiN₃H₄", "modes_given": "8 of 24", "bands": [{"assignment": "antisymmetric N–H stretch of weakly hydrogen-bonded NH₂ on Si", "at": "N134", "modes": 1, "harmonic_per_cm": {"r²SCAN+rVV10": 3601, "rev-vdW-DF2": 3492, "PBEsol": 3509}, "with_anharmonicity_per_cm": 3442, "harmonic_with_D_per_cm": 2654, "bond_Å": {"r²SCAN+rVV10": 1.011, "rev-vdW-DF2": 1.021, "PBEsol": 1.023}, "force_constant_eV_per_Å2": 41.9, "hydrogen_bond": "2.24 Å from H to N"}, {"assignment": "symmetric N–H stretch of weakly hydrogen-bonded NH₂ on Si", "at": "N134", "modes": 1, "harmonic_per_cm": {"r²SCAN+rVV10": 3499, "rev-vdW-DF2": 3392, "PBEsol": 3367}, "with_anharmonicity_per_cm": 3340, "harmonic_with_D_per_cm": 2529, "normal_intensity_km_per_mol": {"r²SCAN+rVV10": 0.0, "rev-vdW-DF2": 0.1, "PBEsol": 2.7}, "bond_Å": {"r²SCAN+rVV10": 1.011, "rev-vdW-DF2": 1.021, "PBEsol": 1.023}, "force_constant_eV_per_Å2": 41.9, "hydrogen_bond": "2.24 Å from H to N"}, {"assignment": "N–H stretch of weakly hydrogen-bonded NH on two Si", "at": "N101 N104", "modes": 2, "harmonic_per_cm": {"r²SCAN+rVV10": 3394, "rev-vdW-DF2": 3260, "PBEsol": 3162}, "with_anharmonicity_per_cm": 3222, "harmonic_with_D_per_cm": 2479, "bond_Å": {"r²SCAN+rVV10": 1.021, "rev-vdW-DF2": 1.032, "PBEsol": 1.04}, "force_constant_eV_per_Å2": 38.1, "hydrogen_bond": "2.24 Å from H to N"}, {"assignment": "scissor of NH₂ on Si", "at": "N134", "modes": 1, "harmonic_per_cm": {"r²SCAN+rVV10": 1528, "rev-vdW-DF2": 1479, "PBEsol": 1442}, "harmonic_with_D_per_cm": 1146}, {"assignment": "bend of NH on two Si", "at": "N101 N104", "modes": 2, "harmonic_per_cm": {"r²SCAN+rVV10": 1210, "rev-vdW-DF2": 1185, "PBEsol": 1183}, "range_per_cm": [1206, 1220], "by_field_per_cm": {"normal": 1220, "in_plane": 1210}, "normal_intensity_km_per_mol": {"r²SCAN+rVV10": 20, "rev-vdW-DF2": 18, "PBEsol": 17}, "in_plane_intensity_km_per_mol": {"PBEsol": 400}}, {"assignment": "Si–N stretch of NH₂ on Si", "at": "N134", "share_percent": 79, "mixed_with": "motion of the slab's own bonds (16%)", "modes": 1, "harmonic_per_cm": {"r²SCAN+rVV10": 839, "rev-vdW-DF2": 815, "PBEsol": 821}, "harmonic_with_D_per_cm": 798, "bond_Å": {"r²SCAN+rVV10": 1.728, "rev-vdW-DF2": 1.741, "PBEsol": 1.732}, "force_constant_eV_per_Å2": 20.2}], "strongest_left_out_for_their_coupling": ["symmetric Si–N stretch of NH on two Si", "antisymmetric Si–N stretch of NH on two Si", "bend of NH on two Si", "rock of NH₂ on Si", "wag of NH₂ on Si", "torsion of NH₂ on Si"], "positions_Å": "Si86 1.54 9.81 11.77; N101 4.56 10.05 11.69; N104 2.17 6.52 11.69; H125 4.14 9.42 12.37; H128 2.93 6.48 12.37; N134 2.10 8.97 13.17; H137 2.03 9.51 14.03; H140 1.79 8.02 13.31"}, "after_the_step": {"moving_atoms": "B₂SiN₃H₈", "modes_given": "24 of 42", "bands": [{"assignment": "N–H stretch of NH on two Si", "at": "N101", "modes": 1, "harmonic_per_cm": {"r²SCAN+rVV10": 3513, "rev-vdW-DF2": 3407, "PBEsol": 3395}, "with_anharmonicity_per_cm": 3352, "harmonic_with_D_per_cm": 2566, "bond_Å": {"r²SCAN+rVV10": 1.013, "rev-vdW-DF2": 1.023, "PBEsol": 1.026}, "force_constant_eV_per_Å2": 40.7}, {"assignment": "N–H stretch of hydrogen-bonded NH on two Si", "at": "N104", "modes": 1, "harmonic_per_cm": {"r²SCAN+rVV10": 3305, "rev-vdW-DF2": 3175, "PBEsol": 3071}, "with_anharmonicity_per_cm": 3120, "harmonic_with_D_per_cm": 2415, "bond_Å": {"r²SCAN+rVV10": 1.026, "rev-vdW-DF2": 1.037, "PBEsol": 1.046}, "force_constant_eV_per_Å2": 36.3, "hydrogen_bond": "2.14 Å from H to N"}, {"assignment": "N–H stretch of hydrogen-bonded NH on two B and Si", "at": "N134", "modes": 1, "harmonic_per_cm": {"r²SCAN+rVV10": 3143, "rev-vdW-DF2": 3034, "PBEsol": 2919}, "with_anharmonicity_per_cm": 2924, "harmonic_with_D_per_cm": 2300, "bond_Å": {"r²SCAN+rVV10": 1.033, "rev-vdW-DF2": 1.044, "PBEsol": 1.053}, "force_constant_eV_per_Å2": 32.6, "hydrogen_bond": "1.84 Å from H to N"}, {"assignment": "antisymmetric B–H stretch of BH₂ on B and N", "at": "B160 B164", "modes": 2, "harmonic_per_cm": {"r²SCAN+rVV10": 2591, "rev-vdW-DF2": 2535, "PBEsol": 2536}, "range_per_cm": [2579, 2591], "with_anharmonicity_per_cm": 2491, "harmonic_with_D_per_cm": 1938, "normal_intensity_km_per_mol": {"r²SCAN+rVV10": 1.9, "rev-vdW-DF2": 1.8, "PBEsol": 5.1}, "in_plane_intensity_km_per_mol": {"PBEsol": 330}, "bond_Å": {"r²SCAN+rVV10": 1.199, "rev-vdW-DF2": 1.207, "PBEsol": 1.21}, "force_constant_eV_per_Å2": 20.3}, {"assignment": "symmetric B–H stretch of BH₂ on B and N", "at": "B160 B164", "modes": 2, "harmonic_per_cm": {"r²SCAN+rVV10": 2510, "rev-vdW-DF2": 2458, "PBEsol": 2456}, "range_per_cm": [2509, 2524], "by_field_per_cm": {"normal": 2521, "in_plane": 2509}, "with_anharmonicity_per_cm": 2410, "harmonic_with_D_per_cm": 1813, "normal_intensity_km_per_mol": {"r²SCAN+rVV10": 19, "rev-vdW-DF2": 17, "PBEsol": 17}, "in_plane_intensity_km_per_mol": {"PBEsol": 270}, "bond_Å": {"r²SCAN+rVV10": 1.199, "rev-vdW-DF2": 1.207, "PBEsol": 1.21}, "force_constant_eV_per_Å2": 20.4}, {"assignment": "symmetric stretch of H on two B", "at": "H166", "modes": 1, "harmonic_per_cm": {"r²SCAN+rVV10": 2007, "rev-vdW-DF2": 1961, "PBEsol": 1997}, "harmonic_with_D_per_cm": 1454}, {"assignment": "antisymmetric stretch of H on two B", "at": "H166", "modes": 1, "harmonic_per_cm": {"r²SCAN+rVV10": 1704, "rev-vdW-DF2": 1663, "PBEsol": 1679}, "harmonic_with_D_per_cm": 1230, "normal_intensity_km_per_mol": {"r²SCAN+rVV10": 1.5, "rev-vdW-DF2": 1.4, "PBEsol": 0.7}}, {"assignment": "bend of NH on two B and Si", "at": "N134", "modes": 1, "harmonic_per_cm": {"r²SCAN+rVV10": 1366, "rev-vdW-DF2": 1332, "PBEsol": 1327}}, {"assignment": "bend of NH on two Si", "at": "N104", "share_percent": 77, "modes": 1, "harmonic_per_cm": {"r²SCAN+rVV10": 1236, "rev-vdW-DF2": 1208, "PBEsol": 1213}}, {"assignment": "scissor of BH₂ on B and N", "at": "B160 B164", "modes": 2, "harmonic_per_cm": {"r²SCAN+rVV10": 1189, "rev-vdW-DF2": 1157, "PBEsol": 1134}, "range_per_cm": [1188, 1199], "by_field_per_cm": {"normal": 1199, "in_plane": 1188}, "harmonic_with_D_per_cm": 899}, {"assignment": "bend of NH on two B and Si", "at": "N134", "share_percent": 57, "mixed_with": "bend of NH on two Si (22%)", "modes": 1, "harmonic_per_cm": {"r²SCAN+rVV10": 1180, "rev-vdW-DF2": 1157, "PBEsol": 1164}}, {"assignment": "bend of NH on two Si", "at": "N101", "share_percent": 75, "mixed_with": "antisymmetric Si–N stretch of NH on two Si (19%)", "modes": 1, "harmonic_per_cm": {"r²SCAN+rVV10": 1149, "rev-vdW-DF2": 1117, "PBEsol": 1092}}, {"assignment": "wag of BH₂ on B and N", "at": "B160 B164", "share_percent": 53, "mixed_with": "twist of BH₂ on B and N (16%)", "modes": 1, "harmonic_per_cm": {"r²SCAN+rVV10": 1090, "rev-vdW-DF2": 1063, "PBEsol": 1052}}, {"assignment": "wag of H on two B", "at": "H166", "share_percent": 31, "mixed_with": "twist of BH₂ on B and N (30%); wag of BH₂ on B and N (20%)", "modes": 1, "harmonic_per_cm": {"r²SCAN+rVV10": 1070, "rev-vdW-DF2": 1046, "PBEsol": 1017}}, {"assignment": "wag of BH₂ on B and N", "at": "B160 B164", "share_percent": 52, "modes": 2, "harmonic_per_cm": {"r²SCAN+rVV10": 986, "rev-vdW-DF2": 960, "PBEsol": 953}, "range_per_cm": [971, 1000]}, {"assignment": "rock of BH₂ on B and N", "at": "B160 B164", "share_percent": 59, "modes": 1, "harmonic_per_cm": {"r²SCAN+rVV10": 948, "rev-vdW-DF2": 924, "PBEsol": 900}, "normal_intensity_km_per_mol": {"r²SCAN+rVV10": 0.3, "rev-vdW-DF2": 0.6, "PBEsol": 0.0}}, {"assignment": "twist of BH₂ on B and N", "at": "B160 B164", "share_percent": 74, "modes": 1, "harmonic_per_cm": {"r²SCAN+rVV10": 922, "rev-vdW-DF2": 895, "PBEsol": 879}, "normal_intensity_km_per_mol": {"r²SCAN+rVV10": 0.9, "rev-vdW-DF2": 0.8, "PBEsol": 1.3}}, {"assignment": "bend of NH on two Si", "at": "N104", "share_percent": 43, "mixed_with": "rock of BH₂ on B and N (31%)", "modes": 1, "harmonic_per_cm": {"r²SCAN+rVV10": 799, "rev-vdW-DF2": 787, "PBEsol": 792}}, {"assignment": "antisymmetric N–B stretch of BH₂ on B and N", "at": "B160 B164", "share_percent": 38, "modes": 2, "harmonic_per_cm": {"r²SCAN+rVV10": 734, "rev-vdW-DF2": 720, "PBEsol": 743}, "range_per_cm": [714, 744], "harmonic_with_D_per_cm": 672, "bond_Å": {"r²SCAN+rVV10": 1.549, "rev-vdW-DF2": 1.553, "PBEsol": 1.544}, "force_constant_eV_per_Å2": 12.9}], "strongest_left_out_for_their_coupling": ["antisymmetric Si–N stretch of NH on two Si", "bend of NH on two Si", "symmetric Si–N stretch of NH on two Si", "skeletal bend at NH on two Si", "twist of BH₂ on B and N"]}, "difference_spectrum": {"about": "r²SCAN+rVV10's harmonic spectrum of the moving groups alone, after the step less before, for a field along the normal, with Gaussian lines 20 cm⁻¹ wide at half height. These are its largest peaks above 1040 cm⁻¹ that come from the bands given, each as the km/mol of one line of the same height. A band that only shifts makes a loss beside a gain, though one of the two can be too low or too weak to be listed. Gases aren't included. Nor are any groups that were held, whose intensities can change by as much or more, as an adsorbate screens or turns them.", "peaks": [{"per_cm": 3513, "mostly": "N–H stretch of NH on two Si"}, {"per_cm": 3395, "mostly": "N–H stretch of weakly hydrogen-bonded NH on two Si"}, {"per_cm": 3305, "mostly": "N–H stretch of hydrogen-bonded NH on two Si"}, {"per_cm": 3143, "mostly": "N–H stretch of hydrogen-bonded NH on two B and Si"}, {"per_cm": 2523, "gain": 16, "mostly": "symmetric B–H stretch of BH₂ on B and N"}, {"per_cm": 2007, "mostly": "symmetric stretch of H on two B"}, {"per_cm": 1528, "mostly": "scissor of NH₂ on Si"}, {"per_cm": 1366, "mostly": "bend of NH on two B and Si"}, {"per_cm": 1239, "mostly": "bend of NH on two Si"}, {"per_cm": 1219, "loss": 18, "mostly": "bend of NH on two Si"}, {"per_cm": 1149, "mostly": "bend of NH on two Si"}, {"per_cm": 1090, "mostly": "wag of BH₂ on B and N"}], "held_groups": "By PBEsol's forces in fields of ±0.1 V/Å, and with each bond as a local mode, the held bonds' stretches' summed normal intensity goes from 214 to 190 km/mol for 23 N–H."}, "run_times": ["r²SCAN+rVV10 relaxation in VASP, after a rough warm-up in PBEsol, 2 runs (159 to 165 atoms): 837 to 1,075 s each on 32 vCPUs (AMD EPYC).", "r²SCAN+rVV10 force constants and dipole derivatives by finite differences in VASP, after a rough warm-up in PBEsol, 8 runs (159 to 165 atoms): 1,017 to 6,326 s each on 32 vCPUs (AMD EPYC, Intel Xeon).", "rev-vdW-DF2 relaxation in VASP, after a rough warm-up in PBEsol, 2 runs (159 to 165 atoms): 817 to 1,133 s each on 16 vCPUs (AMD EPYC, Intel Xeon).", "rev-vdW-DF2 force constants and dipole derivatives by finite differences in VASP, after a rough warm-up in PBEsol, 6 runs (159 to 165 atoms): 1,343 to 7,847 s each on 16 vCPUs (AMD EPYC).", "PBEsol relaxation in VASP, after a rough warm-up in PBEsol, 2 runs (159 to 165 atoms): 748 to 790 s each on 16 vCPUs (AMD EPYC).", "PBEsol force constants and dipole derivatives by finite differences in VASP, after a rough warm-up in PBEsol, 6 runs (159 to 165 atoms): 633 to 4,095 s each on 16 vCPUs (AMD EPYC).", "PBEsol Born charges by perturbation theory in VASP, after a rough warm-up in PBEsol, 2 runs (159 to 165 atoms): 3,396 to 4,001 s each on 16 vCPUs (AMD EPYC).", "PBEsol forces in two fields along the normal in VASP, after a rough warm-up in PBEsol, 2 runs (159 to 165 atoms): 367 to 607 s each on 16 vCPUs (AMD EPYC)."]}